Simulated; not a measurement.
{"formula": "Ca2Al2Sn2O9", "space_group": "Pbcn", "property": "point defect", "of": {"defect": "Si on Al's site"}, "method": {"name": "r²SCAN supercell at one k-point, searched from several starting structures in PBEsol, relaxed in VASP, given its energies by single points in our DFT code, corrected for its size, and set against HSE06's band edges", "program": "VASP 6.6.1 for the supercells' structures, with our DFT code for their energies, our DFT code for the band edges and the permittivity, and pydefect 0.10.1 for the correction", "known_error": "Twenty donors' levels were 0.15 eV from measured ones on average, but the seven deeper than 0.1 eV were 0.4 off and the worst 1.4; formation energies were 0.5 eV off for Schottky and Frenkel pairs, nearly all in halides, and a like calculation of neutral oxygen vacancies was 0.8 eV off. All those tests but the oxygen vacancies' had VASP's energies for the supercells, and not our DFT code's. The cells weren't relaxed again in our DFT code, which would usually change the energies only slightly."}, "notes": ["Charges from +1 to −1 were calculated, in a supercell of 120 atoms whose images lie 10.5 Å apart. There, at one mean-value k-point, away from Γ, VASP relaxed eleven defect structures with PBEsol, and then, with r²SCAN, the best at each charge that the defect held. A relaxation stops, often at its first step in the second functional, once it is predicted to gain under 4 meV more in the first or 8 meV in the second, and that gain is counted. One that runs out of steps may have up to 50 meV left. The size correction (after Kumagai and Oba) uses a static permittivity of 9.0 to 9.9 by axis.", "The remaining notes are on the crystal's structure and ground state.", "The gap in r²SCAN is typically 20 to 30% too narrow, by our tests."], "caution": "Some of these results are doubtful; see the notes after them.", "structure": {"cell": {"a": 8.995, "b": 5.5, "c": 14.914}, "sites": [["Ca", "8d", 0.0669, 0.1376, 0.1459], ["Al", "8d", 0.1568, 0.3093, 0.5286], ["Sn", "8d", 0.1554, 0.3661, 0.834], ["O", "4c", 0, 0.4732, 0.25], ["O", "8d", 0.0146, 0.2279, 0.9259], ["O", "8d", 0.1618, 0.3089, 0.4095], ["O", "8d", 0.1674, 0.0353, 0.7723], ["O", "8d", 0.2271, 0.4199, 0.0717]], "relaxed_in": "r²SCAN", "starting_structure": "a measured one from the Crystallography Open Database"}, "values": {"host_band_gap_eV": 4.84, "stable_charges": [1, 0], "further_charges_may_be_stable": true, "transition_levels": [{"charges": "+1/0", "above_valence_band_eV": null, "below_conduction_band_eV": null}], "formation_energy_with_fermi_level_at_valence_band_top_eV": {"+1": -3.31, "0": null, "-1": 6.49}, "formation_energy_with_fermi_level_in_mid_gap_eV": -0.89, "growth_for_these_energies": {"favours_the_defect": "most", "chemical_potentials_from_elements_at_0_K_eV": {"Si": -3.98, "Al": -4.2}, "in_equilibrium_with": ["elemental Sn", "solid CaSnO₃ from the Materials Project", "solid SnO₂ from the Materials Project", "solid Ca₃Al₂Si₃O₁₂ from the Materials Project"]}, "unpaired_electrons": {"+1": 0, "0": 1}}, "ground_state": {"method": "r²SCAN", "program": "our DFT code", "energy_above_hull_meV_per_atom": 0, "magnetic_order": "none"}, "notes_on_the_results": {"notes": ["Aligned by the mean electrostatic potential, HSE06's valence-band top lies 0.83 eV below r²SCAN's, and its conduction-band bottom 0.21 eV above r²SCAN's, whose gap is 3.79 eV with the supercell's settings. These values leave out spin–orbit coupling, which hardly changes the ground state's gap. Unless it is said below, a deep level stays put while those edges move, so its depth changes by that edge's shift.", "The formation energies and levels are from single points in our DFT code with r²SCAN, at the same k-point, on the structures that VASP relaxed: the perfect cell's and the defect's at charges of +1 and −1, and also as the trapped electron distorts it. The elements' energies are our DFT code's too, as the chemical potentials are. The structures, the spins, the orbitals that decide which states count and the relaxation that follows a capture are VASP's. So are r²SCAN's own gap and band edges above.", "It isn't known whether the defect can turn negative.", "At a charge of +1, it has 4 O at 1.64 Å, where Al had 4 O at 1.74 to 1.78 Å. At a charge of 0 the defect has the localised electron. 39% of its orbital is on one Sn, with 42% in all on five O nearby. The Sn's 6 bonds to O, of 2.03 to 2.20 Å, lengthen by between 0.09 and 0.20 Å.", "At a charge of −1 it or the atoms near it can rearrange, but the best such structure that was found misses being stable by 0.45 eV where it comes nearest: it has 4 O at 1.59 to 1.66 Å, where Al had 4 O at 1.74 to 1.78 Å.", "The following capture's numbers are only for information, and aren't settled, since the energy of one of its two charges isn't. At a charge of 0 the defect can capture a hole from the valence-band top, which frees 4.50 eV. The atoms then move, by 2.2 amu^½ Å in mass-weighted distance, and give 1.31 eV to phonons, so the emission peaks at 3.19 eV. Of that relaxation, 0.26 eV is the correction for the cell's size, mostly for the ions' polarisation beyond it. The motion and its forces are only those within the cell. By the forces that set off that motion, the phonons' mean energy is 66 meV, and so the Huang–Rhys factor is 20. That makes the band 0.69 eV wide at half its height in the cold, and 0.75 eV at 300 K. The two states' parabolas cross 1.9 eV up, which is the classical barrier to capture without light. Any error in HSE06's gap passes into these energies.", "At a charge of −1 the extra electrons spread widely from each of the search's usual starting structures that settled in PBEsol, whose conduction band lies too low. So four distorted starting structures were relaxed again at a k-point where that band lies 0.77 eV higher. The lowest structure that kept those electrons localised was relaxed in r²SCAN at the usual k-point, and kept them there too.", "At a charge of 0 the electron is loosely trapped. In our tests such ones came out up to 1.1 eV deeper than in HSE06, so that charge's energy and levels aren't settled.", "These numbers aren't settled, and are only for information. With the Fermi level at the valence-band top, the formation energy came out at 1.20 eV at a charge of 0. A localised carrier's energy is from an orbital of the distorted cell without it, and moves with its band edge from r²SCAN to HSE06. Counted from the valence-band top, the runs put the level (+1/0) at 4.50 eV.", "O₂ is taken as no richer than at 1000 K and 1 bar, and all else is at 0 K. With the Fermi level less than 3.31 eV above the valence-band top its energy is below zero, so it would form until it had pushed the Fermi level back.", "Only the nearest neighbours are listed, so longer bonds may be left out. HSE06 often makes so wide a gap too narrow, by a few tenths of an eV or, in the widest, by over 2 eV, so levels may lie further from one edge or both than is given, and one just inside the true gap may be missed. The edges' error also passes into the formation energies of charged states, and of those with a shallow or localised carrier."]}, "run_times": {"this_property": ["Our DFT code, HSE06 single point with band energies (60 atoms, 8 k-points, bands at 1 k-point): 2.9 min on 32 vCPUs (Intel Xeon).", "Our DFT code, r²SCAN single point with band energies (60 atoms, 30 k-points, bands at 4 k-points): 17 s on 16 vCPUs (Intel Xeon).", "Our DFT code, r²SCAN DFPT Γ-point phonons, permittivity and Born charges with their ground state (60 atoms, 12 k-points, further k-points of its own for the field's response): 10 s on one H100 GPU.", "pydefect, finite-size charge corrections, 19 runs: 2 to 4 s each on 4 vCPUs (AMD EPYC), summing to 48 s.", "Our DFT code, r²SCAN single point, 4 runs (120 atoms, 1 k-point): from 42 s to 58 s (charged cell) on 4 vCPUs (Intel Xeon), summing to 3.4 min.", "Our DFT code, r²SCAN single point with band energies (60 atoms, 30 k-points, bands at 12 k-points): 85 s on 4 vCPUs (Intel Xeon).", "Its runs, timed or not, include those on the perfect crystal, and any on an element, but not those behind its hull of competing phases."]}}